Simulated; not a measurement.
{"property": "how strain changes a point defect's energies", "host": "B20 CoSi", "formula": "CoSi", "defect": "Ga on a site of Co", "symbol": "Ga_Co", "method": "Plane-wave PAW DFT, in a supercell of 128 sites with 4×4×4 k-points, Methfessel–Paxton smearing of 0.2 eV and the defect's own symmetry, at 0 K and without vibrations, dispersion or spin–orbit coupling. It started on that site and was rattled and relaxed, and no other site was searched. PBEsol relaxed the atoms to 0.005 eV/Å without strain, and to 0.01 at each strain of the series. r²SCAN and RPBE each moved the atoms again, without strain. Each method has its own lattice and elastic constants, and its cutoff's middle is 390 eV in PBEsol, 570 eV in r²SCAN and 390 eV in RPBE. Each relaxed cell was searched for lower electronic states of that symmetry. A strained one starts from the unstrained structure and magnetic order, so another form may come lower under strain. Dipoles come from the stress less the perfect supercell's, averaged over the defect's own symmetry.", "known_error": "On about 4×4×4 k-points the main method (PBEsol, or RPBE in Fe, Co and Ni) missed 63 measured volumes of solutes and vacancies in elemental metals by just over 25% of their mean size on average, with every clear sign right, which narrowly fails a mark that was set beforehand. It was worst in iron and for both vacancies that were checked, whose contractions came out about twice the measured ones. No compound was checked. The series' departures from straight lines depend on the k-mesh, and are unsure.", "definitions": "Strain and stress are positive in tension. The conventional cell's a lies along x and its b in the plane of x and y, and tensors are listed as xx, yy, zz, yz, xz and xy. The elastic dipole is minus the formation energy's slope in the strain, with the atoms' chemical potentials fixed. The relaxation volume is that energy's slope in the pressure, where 1 Å³ is 6.24 meV/GPa. It's the crystal's change of volume at a fixed number of sites. An atom's listed neighbours are only its nearest, and may leave out bonds that are over about a tenth longer. Under biaxial strain the crystal is a film on the named plane with a free face, and under uniaxial stress a bar along the named direction with free sides, both by linear elasticity.", "notes": [], "host_crystal": {"space_group": "P2_13", "a_b_c_Å": {"PBEsol": [4.385, 4.385, 4.385], "r²SCAN": [4.382, 4.382, 4.382], "RPBE": [4.458, 4.458, 4.458]}, "volume_per_atom_Å3": {"PBEsol": 10.54, "r²SCAN": 10.52, "RPBE": 11.08}, "bulk_modulus_GPa": {"PBEsol": 241, "r²SCAN": 246, "RPBE": 208}, "elastic_constants_in_PBEsol_GPa": {"C11": 406, "C12": 159, "C44": 131}}, "structure_in_PBEsol": {"point_group_within_0.04_Å": "3", "in_words": "One Ga has 7 Si at 2.46 to 2.55 Å and 6 Co at 2.57 to 2.66 Å, and lies on a site of Co, which in the perfect crystal has 7 neighbours at a mean 2.35 Å.", "nearest_atoms_Å": ["Ga 0.00 0.00 0.00", "Si -1.42 -1.42 -1.42", "Si 0.02 0.86 -2.33", "Si 0.86 -2.33 0.02", "Si -2.33 0.02 0.86", "Co 2.07 0.87 -1.24", "Si 2.38 0.01 0.91", "Si 0.01 0.91 2.38", "Si 0.91 2.38 0.01", "Co 0.87 -1.24 2.07", "Co -1.24 2.07 0.87", "Co 0.84 -1.30 -2.17", "Co -2.17 0.84 -1.30", "Co -1.30 -2.17 0.84"]}, "Bader_charges_and_volumes_in_PBEsol": "Ga +0.30 e and 10.9 Å³; the perfect host's Co -0.54 e and 11.1 Å³; the perfect host's Si +0.54 e and 10.0 Å³", "elastic_dipole_eV": {"PBEsol": [11.0, 11.0, 11.0, 1.2, 1.2, 1.2], "r²SCAN": [11.3, 11.3, 11.3, 1.3, 1.3, 1.3], "RPBE": [10.2, 10.2, 10.2, 1.2, 1.2, 1.2]}, "relaxation_volume_Å3": {"PBEsol": 7.3, "r²SCAN": 7.4, "RPBE": 7.9}, "slopes_of_the_formation_energy": {"meV_per_%_of_biaxial_strain": {"(0 0 1)": {"PBEsol": -133, "r²SCAN": -140, "RPBE": -123}}, "meV_per_%_of_strain_under_uniaxial_stress": {"[1 0 0]": {"PBEsol": -48, "r²SCAN": -51, "RPBE": -44}}}, "agreement_of_the_methods": "Each of the defect's volumes and slopes has 3 methods. Of the 3 that aren't close to zero, they agree on every sign, and their range is a median 12% of the largest size.", "series_in_PBEsol": {"hydrostatic_pressure": {"volume_change_%": [-1.5, 0.0, 1.5], "pressure_GPa": [3.76, 0.0, -3.48], "defect": {"change_in_formation_energy_meV": [167, 0, -163], "mean_distance_from_Ga_to_its_7_nearest_Si_Å": [2.495, 2.51, 2.524]}}, "biaxial_strain_on_(0 0 1)": {"strain_%": [-2.0, -1.0, 0.0, 1.0, 2.0], "stress_GPa": [-9.63, -4.6, 0.0, 4.21, 8.05], "volume_change_per_unit_strain": 1.22, "defect": {"change_in_formation_energy_meV": [269, 134, 0, -132, -261], "mean_distance_from_Ga_to_its_7_nearest_Si_Å": [2.486, 2.498, 2.51, 2.522, 2.534]}}, "uniaxial_stress_along_[1 0 0]": {"strain_%": [-1.0, 0.0, 1.0], "stress_GPa": [-3.31, 0.0, 3.02], "volume_change_per_unit_strain": 0.44, "defect": {"change_in_formation_energy_meV": [48, 0, -48], "mean_distance_from_Ga_to_its_7_nearest_Si_Å": [2.505, 2.51, 2.514]}}}, "run_times": ["PBEsol relaxation, in the DFT code (128 atoms): 24 s on 32 vCPUs (AMD EPYC).", "PBEsol relaxation and search for lower states of the perfect supercell, in the DFT code (128 atoms): 75 s on 32 vCPUs (AMD EPYC).", "PBEsol relaxation and search for lower states, in the DFT code (128 atoms): 211 s on 32 vCPUs (AMD EPYC).", "PBEsol relaxations and searches for lower states under strain of the perfect supercell, in the DFT code, 3 runs (128 atoms): 165 to 366 s each on 32 vCPUs (AMD EPYC).", "PBEsol relaxations and searches for lower states under strain, in the DFT code, 3 runs (128 atoms): 484 to 1,632 s each on 32 vCPUs (Intel Xeon).", "r²SCAN relaxation and search for lower states of the perfect supercell, in the DFT code (128 atoms): 139 s on 32 vCPUs (AMD EPYC).", "r²SCAN relaxation and search for lower states, in the DFT code (128 atoms): 848 s on 32 vCPUs (Intel Xeon).", "RPBE relaxation and search for lower states of the perfect supercell, in the DFT code (128 atoms): 73 s on 32 vCPUs (AMD EPYC).", "RPBE relaxation and search for lower states, in the DFT code (128 atoms): 173 s on 32 vCPUs (AMD EPYC)."]}